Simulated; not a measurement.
{"formula": "K3IrF8", "space_group": "I4/mmm", "property": "refractive index and optical absorption", "method": {"name": "r²SCAN by independent particles, moved to HSE06's gap, without excitons, local fields, phonons or spin–orbit coupling", "program": "dft", "known_error": "In our tests on 54 crystals with direct gaps over 1.2 eV, it missed the refractive index measured below the gap by 3% on average, while Abbe numbers were about a quarter too high, and absorption near the edge was often only half the measured."}, "notes": ["If p, d or f levels of Ir form a band edge, spin–orbit coupling mixes them, which can brighten a weak or forbidden transition, though not one that parity forbids, and can shrink the spread between polarisations.", "If this gap lies between the filled and the empty d levels of Ir, excitations within that shell can absorb light far below it.", "The onsets share the error of HSE06's gap. We have no test on such crystals, and in our tests on nine compounds of Pd, Pt or Ir without moments, none an oxide, fluoride or chloride, HSE06 missed the measured gap by 0.3 eV on average, either way.", "Coordinates of k are in the reciprocal axes of the conventional cell.", "The remaining notes are on the crystal's structure and ground state.", "In our tests on compounds of Rh, Ir, Pd, Pt or Au with oxygen or a halogen, the gap in r²SCAN was typically 30 to 50% narrower than HSE06's, which may itself be too wide."], "caution": "Some of these results are doubtful; see the notes after them.", "values": {"refractive_index_at_long_wavelengths": 1.58, "electronic_permittivity": 2.51, "refractive_index_at_589_nm": 1.6, "refractive_index_at_589_nm_by_polarisation": {"across c": 1.6, "along c": 1.61}, "birefringence_at_long_wavelengths": 0.002, "birefringence_at_589_nm": 0.003, "abbe_number": 40, "onset_of_direct_absorption_at_1_per_μm_eV": 4.68, "onset_above_band_gap_eV": 0.04, "onset_of_direct_absorption_at_10_per_μm_eV": 5.75, "direct_absorption_at_589_nm_per_μm": 0, "efficiency_of_an_ideal_solar_cell_0.5_μm_thick_by_direct_absorption_percent": 0.0}, "structure": {"cell": {"a": 5.787, "c": 11.235}, "sites": [["K", "2a", 0, 0, 0], ["K", "4d", 0, 0.5, 0.25], ["Ir", "2b", 0, 0, 0.5], ["F", "16m", 0.2007, 0.2007, 0.3967]], "relaxed_in": "r²SCAN", "starting_structure": "a calculated one from the Alexandria database"}, "ground_state": {"method": "r²SCAN", "program": "dft", "energy_above_hull_meV_per_atom": 31, "magnetic_order": "none"}, "notes_on_the_results": {"notes": ["Every transition is moved up by 1.67 eV, which makes the least direct gap 4.64 eV, as in HSE06. That is also its band gap.", "The transition across r²SCAN's least direct gap, at the zone-boundary point k = (0.5, 0.5, 0), is forbidden or nearly so: its Kane energy 2|p|²/m is under 0.01 eV. The first transition at that point whose mean Kane energy is 1 eV or more lies 2.47 eV higher.", "Some polarisation reaches 1 per μm at 4.65 eV, but from 4.79 to 5.69 eV none does, and only at 5.72 eV do they all. By axis, it is first reached at 5.69 eV across c and 4.65 eV along c. In between, the strongest absorption falls back to 0.00 per μm, at 5.16 eV.", "Up to 12 eV, the mean ε₂, smoothed by 0.1 eV, has 5 peaks, of which the lowest in energy and the most prominent are 0.52 at 5.8 eV, 9.8 at 7.1 eV, 0.46 at 8.1 eV and 14 at 8.7 eV.", "A weaker band lies below the main absorption, and the onset at 1 per μm may be either's."]}, "run_times": {"this_property": ["HSE06 single point with band energies (12 atoms, 75 k-points, bands at 6 k-points): 21 s on 16 vCPUs (Intel Xeon).", "r²SCAN single point with independent-particle optics (12 atoms, 5×5×5 k-mesh, 95 bands, k·p interpolation between the k-points): 34 s on 4 vCPUs (Intel Xeon).", "r²SCAN single point with independent-particle optics (12 atoms, 5×5×5 k-mesh, 1 k-point for the optics, 26 empty bands): 8 s on 4 vCPUs (Intel Xeon).", "Together these used 8.4 vCPU-minutes."]}}